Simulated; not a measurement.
{"formula": "Na4VO4(OH)", "space_group": "Pnma", "property": "phonon spectrum", "method": {"name": "harmonic phonons by finite displacements in r²SCAN", "program": "The DFT code for the forces and phonopy 4.13 for the interpolation, with our own scripts for the force constants and sums", "known_error": "In our tests of r²SCAN on insulators without moments, the highest optical frequency at Γ, without any longitudinal shift, was typically 1.3% from the measured one (91 crystals) and the entropy at 298 K 1.2% (62), with nine in ten within about 6 and 4%, but one soft polar mode was 30% too low."}, "notes": ["The force constants are from frozen waves at 8 distinct wavevectors, on a superlattice that is at least 14 Å across.", "The LO–TO splitting is from Born charges and ε∞ found by perturbation theory with r²SCAN.", "The sums over the modes are given whether or not the crystal survives to each temperature, and leave out anharmonicity and thermal expansion.", "An instability between the calculated wavevectors could be missed, as could a weak one to a uniform strain.", "The Debye temperature is that of a Debye spectrum with the same mean frequency, and can lie far from the usual one, which rests on the sound waves.", "The dispersion's lines are in the reciprocal axes of the conventional cell, and run from Γ up to the wave that doubles the primitive cell. A point with * is interpolated, which is least sure for the lowest branches, and can make a real mode imaginary. At ζ = 0 the longitudinal modes have their shift for that direction. Only the lowest and the highest modes are listed, and … stands for the rest.", "Wavevectors q are in the reciprocal axes of the conventional cell.", "The remaining notes are on the crystal's structure and ground state.", "In a chromate or an alkali metal's vanadate, the gap in r²SCAN can be too wide, as four were by 15 to 23% in our tests."], "structure": {"cell": {"a": 8.913, "b": 7.411, "c": 8.258}, "sites": [["Na", "4a", 0, 0, 0], ["Na", "4c", 0.1271, 0.25, 0.2567], ["Na", "8d", 0.1277, 0.5138, 0.6527], ["V", "4c", 0.3624, 0.25, 0.8512], ["O", "4c", 0.0159, 0.25, 0.5207], ["O", "4c", 0.2052, 0.25, 0.9689], ["O", "4c", 0.3817, 0.25, 0.3447], ["O", "8d", 0.1291, 0.5601, 0.234], ["H", "4c", 0.3304, 0.25, 0.4474]], "relaxed_in": "r²SCAN", "starting_structure": "a calculated one from the Materials Project"}, "values": {"has_imaginary_modes": false, "highest_frequency_cm-1": 3777, "optical_frequencies_at_gamma_cm-1": [59, 61, 67, 69, 82, 89, 94, 94, 97, 98, 99, 99, 110, 111, 120, 120, 122, 124, 126, 126, 129, 132, 133, 140, 140, 149, 149, 150, 150, 152, 153, 158, 161, 163, 164, 164, 166, 171, 173, 174, 180, 182, 188, 188, 196, 201, 203, 208, 210, 212, 212, 212, 213, 219, 222, 224, 230, 238, 244, 250, 250, 251, 252, 253, 257, 260, 267, 268, 268, 268, 274, 279, 283, 284, 286, 288, 295, 296, 300, 302, 307, 339, 350, 352, 360, 360, 364, 368, 373, 375, 379, 382, 385, 387, 388, 391, 398, 402, 404, 406, 407, 616, 619, 624, 626, 632, 633, 634, 635, 805, 815, 817, 824, 832, 838, 851, 852, 853, 858, 859, 862, 863, 871, 878, 897, 3776, 3776, 3776, 3777], "frequencies_at_zone_boundary_cm-1": {"q = (1/2, 0, 0)": [46, 46, 58, 58, 73, 73, 85, 85, 87, 87, 92, 92, 95, 95, 107, 107, 118, 118, 119, 119, 126, 126, 126, 126, 136, 136, 136, 136, 146, 146, 148, 148, 151, 151, 159, 159, 162, 162, 164, 164, 174, 174, 179, 179, 182, 182, 188, 188, 198, 198, 209, 209, 212, 212, 221, 221, 226, 226, 231, 231, 239, 239, 248, 248, 250, 250, 253, 253, 268, 268, 272, 272, 279, 279, 280, 280, 286, 286, 287, 287, 296, 296, 325, 325, 346, 346, 357, 357, 359, 359, 362, 362, 384, 384, 385, 385, 388, 388, 399, 399, 402, 402, 406, 406, 618, 618, 625, 625, 635, 635, 647, 647, 811, 811, 829, 829, 839, 839, 852, 852, 862, 862, 863, 863, 865, 865, 899, 899, 3776, 3776, 3776, 3776], "q = (0, 0, 1/2)": [48, 48, 60, 60, 67, 67, 74, 74, 78, 78, 86, 86, 100, 100, 103, 103, 118, 118, 121, 121, 122, 122, 124, 124, 137, 137, 142, 142, 146, 146, 152, 152, 153, 153, 161, 161, 168, 168, 168, 168, 169, 169, 183, 183, 191, 191, 194, 194, 200, 200, 203, 203, 209, 209, 213, 213, 222, 222, 226, 226, 244, 244, 251, 251, 254, 254, 259, 259, 267, 267, 267, 267, 278, 278, 282, 282, 287, 287, 287, 287, 300, 300, 313, 313, 352, 352, 354, 354, 358, 358, 367, 367, 374, 374, 382, 382, 392, 392, 402, 402, 402, 402, 407, 407, 620, 620, 622, 622, 626, 626, 640, 640, 808, 808, 827, 827, 846, 846, 854, 854, 856, 856, 862, 862, 865, 865, 905, 905, 3776, 3776, 3776, 3776], "q = (1/2, 0, 1/2)": [55, 55, 61, 61, 75, 75, 76, 76, 78, 78, 87, 87, 103, 103, 104, 104, 104, 104, 122, 122, 125, 125, 126, 126, 142, 142, 143, 143, 150, 150, 155, 155, 155, 155, 158, 158, 158, 158, 170, 170, 176, 176, 177, 177, 182, 182, 189, 189, 193, 193, 200, 200, 214, 214, 220, 220, 227, 227, 230, 230, 244, 244, 249, 249, 252, 252, 254, 254, 268, 268, 268, 268, 269, 269, 281, 281, 284, 284, 299, 299, 304, 304, 309, 309, 352, 352, 354, 354, 357, 357, 364, 364, 379, 379, 380, 380, 384, 384, 403, 403, 404, 404, 411, 411, 619, 619, 622, 622, 631, 631, 648, 648, 814, 814, 815, 815, 850, 850, 853, 853, 857, 857, 860, 860, 866, 866, 902, 902, 3776, 3776, 3776, 3776], "q = (0, 1/2, 1/2)": [60, 60, 63, 63, 75, 75, 83, 83, 87, 87, 93, 93, 100, 100, 114, 114, 114, 114, 120, 120, 132, 132, 138, 138, 144, 144, 145, 145, 148, 148, 153, 153, 157, 157, 160, 160, 161, 161, 171, 171, 174, 174, 178, 178, 183, 183, 190, 190, 191, 191, 199, 199, 213, 213, 219, 219, 226, 226, 234, 234, 236, 236, 238, 238, 246, 246, 254, 254, 257, 257, 263, 263, 267, 267, 288, 288, 289, 289, 295, 295, 301, 301, 310, 310, 353, 353, 354, 354, 358, 358, 369, 369, 378, 378, 384, 384, 391, 391, 402, 402, 402, 402, 415, 415, 623, 623, 624, 624, 626, 626, 638, 638, 802, 802, 817, 817, 831, 831, 846, 846, 858, 858, 861, 861, 881, 881, 918, 918, 3776, 3776, 3776, 3776], "q = (0, 1/2, 0)": [60, 60, 67, 67, 70, 70, 75, 75, 80, 80, 85, 85, 97, 97, 118, 118, 120, 120, 121, 121, 126, 126, 138, 138, 143, 143, 147, 147, 151, 151, 154, 154, 155, 155, 157, 157, 165, 165, 172, 172, 174, 174, 181, 181, 184, 184, 192, 192, 194, 194, 199, 199, 212, 212, 226, 226, 226, 226, 231, 231, 237, 237, 240, 240, 244, 244, 253, 253, 256, 256, 265, 265, 268, 268, 278, 278, 295, 295, 297, 297, 301, 301, 311, 311, 350, 350, 355, 355, 361, 361, 373, 373, 379, 379, 388, 388, 391, 391, 393, 393, 403, 403, 405, 405, 620, 620, 623, 623, 634, 634, 638, 638, 810, 810, 811, 811, 832, 832, 845, 845, 859, 859, 862, 862, 889, 889, 912, 912, 3776, 3776, 3776, 3776], "q = (1/2, 1/2, 1/2)": [61, 61, 61, 61, 77, 77, 77, 77, 97, 97, 97, 97, 102, 102, 102, 102, 116, 116, 116, 116, 129, 129, 129, 129, 143, 143, 143, 143, 158, 158, 158, 158, 163, 163, 163, 163, 170, 170, 170, 170, 177, 177, 177, 177, 186, 186, 186, 186, 201, 201, 201, 201, 209, 209, 209, 209, 221, 221, 221, 221, 241, 241, 241, 241, 246, 246, 246, 246, 263, 263, 263, 263, 272, 272, 272, 272, 298, 298, 298, 298, 306, 306, 306, 306, 353, 353, 353, 353, 363, 363, 363, 363, 383, 383, 383, 383, 398, 398, 398, 398, 403, 403, 403, 403, 623, 623, 623, 623, 638, 638, 638, 638, 811, 811, 811, 811, 837, 837, 837, 837, 859, 859, 859, 859, 900, 900, 900, 900, 3776, 3776, 3776, 3776], "q = (1/2, 1/2, 0)": [67, 67, 67, 67, 82, 82, 82, 82, 86, 86, 86, 86, 96, 96, 96, 96, 117, 117, 117, 117, 127, 127, 127, 127, 144, 144, 144, 144, 155, 155, 155, 155, 163, 163, 163, 163, 172, 172, 172, 172, 182, 182, 182, 182, 191, 191, 191, 191, 201, 201, 201, 201, 207, 207, 207, 207, 219, 219, 219, 219, 241, 241, 241, 241, 246, 246, 246, 246, 259, 259, 259, 259, 281, 281, 281, 281, 290, 290, 290, 290, 309, 309, 309, 309, 352, 352, 352, 352, 369, 369, 369, 369, 382, 382, 382, 382, 392, 392, 392, 392, 403, 403, 403, 403, 622, 622, 622, 622, 642, 642, 642, 642, 806, 806, 806, 806, 844, 844, 844, 844, 860, 860, 860, 860, 898, 898, 898, 898, 3776, 3776, 3776, 3776]}, "dispersion_cm-1": {"(ζ, 0, 0)": {"ζ = 0": [0, 0, 0, 59, 61, 67, 78, 82, 89, 94, 94, 98, 99, 99, 103, 110, 111, "…", 900, 3776, 3776, 3776, 3777], "ζ = 1/4*": [26, 32, 48, 56, 64, 66, 81, 83, 89, 91, 91, 99, 100, 104, 104, "…", 900, 3776, 3776, 3776, 3777], "ζ = 1/2": [46, 46, 58, 58, 73, 73, 85, 85, 87, 87, 92, 92, 95, 95, 107, 107, 118, 118, 119, 119, 126, 126, 126, 126, 136, 136, 136, 136, 147, 147, "…", 863, 863, 865, 865, 899, 899, 3776, 3776, 3776, 3776]}, "(0, ζ, 0)": {"ζ = 0": [0, 0, 0, 59, 64, 67, 69, 82, 90, 94, 94, 97, 98, 99, 99, 110, 111, "…", 924, 3776, 3776, 3776, 3777], "ζ = 1/4*": [37, 37, 61, 64, 67, 67, 70, 81, 86, 88, 89, 89, 97, 104, 105, "…", 896, 921, 3776, 3776, 3776, 3777], "ζ = 1/2": [60, 60, 67, 67, 70, 70, 75, 75, 80, 80, 85, 85, 97, 97, 118, 118, 120, 120, 121, 121, 126, 126, 138, 138, 143, 143, 147, 147, 151, 151, "…", 859, 859, 862, 862, 889, 889, 912, 912, 3776, 3776, 3776, 3776]}, "(0, 0, ζ)": {"ζ = 0": [0, 0, 0, 59, 61, 67, 69, 83, 89, 94, 94, 97, 98, 99, 103, 110, 111, "…", 907, 3776, 3776, 3776, 3777], "ζ = 1/4*": [28, 33, 51, 64, 65, 67, 67, 71, 83, 84, 90, 96, 96, 103, 107, "…", 901, 906, 3776, 3776, 3776, 3777], "ζ = 1/2": [48, 48, 60, 60, 67, 67, 74, 74, 78, 78, 86, 86, 100, 100, 103, 103, 118, 118, 121, 121, 121, 121, 124, 124, 137, 137, 142, 142, 146, 146, "…", 862, 862, 865, 865, 905, 905, 3776, 3776, 3776, 3776]}}, "density_of_states": {"bin_width_cm-1": 200, "percent_of_modes": [38, 37, 4, 6, 12, 0, 0, 0, 0, 0, 0, 0, 0, 0, 0, 0, 0, 0, 3]}, "mean_frequency_cm-1": 429, "mean_frequency_by_element_cm-1": {"Na": 189, "V": 421, "O": 389, "H": 1596}, "debye_temperature_of_the_mean_frequency_K": 824, "widest_gap_cm-1": 2852, "branch_groups": [{"branches": 104, "range_cm-1": [0, 415], "kinetic_energy_percent": {"Na": 46, "O": 46}}, {"branches": 8, "range_cm-1": [616, 657], "kinetic_energy_percent": {"H": 92}}, {"branches": 16, "range_cm-1": [802, 924], "kinetic_energy_percent": {"O": 74, "V": 24}}, {"branches": 4, "range_cm-1": [3776, 3777], "kinetic_energy_percent": {"H": 94}}], "zero_point_energy_meV_per_atom": 79.8, "vibrational_free_energy_meV_per_atom": {"50 K": 80, "100 K": 78, "200 K": 66, "298 K": 47, "600 K": -49, "1000 K": -230}, "vibrational_entropy_J_per_K_mol_atoms": {"50 K": 1.7, "100 K": 6.3, "200 K": 15.4, "298 K": 22.5, "600 K": 37.3, "1000 K": 49.1}, "isochoric_heat_capacity_J_per_K_mol_atoms": {"50 K": 3.8, "100 K": 9.8, "200 K": 16.3, "298 K": 19.2, "600 K": 22.5, "1000 K": 23.6}, "isochoric_specific_heat_at_298_K_J_per_g_K": 0.946, "mean_on_site_force_constant_N_per_m": {"Na": 58, "V": 834, "O": 249, "H": 281}, "rms_displacement_along_one_axis_at_298_K_Å": {"Na": 0.134, "V": 0.088, "O": 0.124, "H": 0.195}, "rms_displacement_along_one_axis_at_0_K_Å": {"Na": 0.069, "V": 0.042, "O": 0.068, "H": 0.153}, "rms_displacement_by_axis_at_298_K_Å": {"Na": {"a": 0.135, "b": 0.134, "c": 0.133}, "V": {"a": 0.098, "b": 0.081, "c": 0.085}, "O": {"a": 0.126, "b": 0.12, "c": 0.125}, "H": {"a": 0.203, "b": 0.222, "c": 0.156}}}, "ground_state": {"method": "r²SCAN", "program": "dft", "energy_above_hull_meV_per_atom": 0, "magnetic_order": "none"}, "notes_on_the_results": {"notes": ["The optical frequencies at Γ are without the shift of the longitudinal modes, which takes none above the highest.", "The zone's boundary is listed only where a wave doubles the cell. The softest mode there has 38% of its kinetic energy on Na, 38% on O and 24% on V, and moves the atoms mostly along c. O moves furthest."]}, "run_times": {"this_property": ["r²SCAN single point (44 atoms, 16 k-points): 20 s on 4 vCPUs (AMD EPYC).", "r²SCAN single point, 171 runs: from 7 s (44 atoms, 16 k-points) to 34 s (88 atoms, 8 k-points) on 16 vCPUs, summing to 46 min.", "r²SCAN DFPT permittivity and Born charges with their ground state (44 atoms, 3×3×3 k-mesh, further k-points of its own for the field's response): 18 s on 16 vCPUs (AMD EPYC).", "phonopy, phonon spectrum and thermal properties from given force constants (44 atoms): 9 s on 4 vCPUs (AMD EPYC).", "phonopy, phonon density of states from given force constants (44 atoms): 3 s on 4 vCPUs (AMD EPYC).", "phonopy, phonon dispersion from given force constants (44 atoms): 2 s on 4 vCPUs (AMD EPYC).", "Together these used 12 vCPU-hours."]}}